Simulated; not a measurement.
{"formula": "BaAgIn5", "space_group": "P4/mmm", "property": "optical response and colour of a metal", "method": {"name": "r²SCAN", "program": "dft", "known_error": "In our tests on 21 metals, its reflectance near 633 nm missed the measured one by 4 percentage points in the median, but by 19 to 28 in copper, TiN and AuAl₂, and in an earlier test by 38 in VN."}, "notes": ["The spectrum is that of independent particles, without local fields or spin–orbit coupling. The free electrons' damping isn't calculated, but taken as 0.1 eV. The transitions between bands are smeared by 0.1 eV, and their lifetimes, which would smooth peaks and dips, are left out.", "A reflectance is a flat surface's at normal incidence, and the colour is that of its mirror reflection in daylight. They and ε are means over polarisations. The film is free-standing and has that mean ε, and the sunlight is AM1.5G. The sphere is far smaller than the wavelength, and a value for a range is a mean over photon energy.", "The lowest plasmon is taken as the first energy at which ε₁ rises through zero with an ε₂ under 2, or under 5 if that zero is sharp. The strongest peak of energy loss can lie far higher. Over 8 eV ε₁ often grazes zero, so the plasmon can be many eV wide, and another zero could have counted. Its energy hasn't been tested against measurement."], "values": {"unscreened_plasma_energy_of_free_electrons_eV": 5.47, "least_unscreened_plasma_energy_over_polarisations_eV": 4.65, "polarisation_of_plasmon_and_onset": "across c", "lowest_plasmon_eV": 10.96, "interband_onset_eV": null, "reflectance_percent": {"450 nm": 71, "550 nm": 73, "633 nm": 77, "650 nm": 77}, "permittivity_at_633_nm": {"ε1": -19, "ε2": 17}, "interband_ε2": {"0.5 eV": 84, "0.75 eV": 60, "1 eV": 50, "1.25 eV": 43, "1.5 eV": 32, "2 eV": 16, "3 eV": 7.0, "5 eV": 4.0}, "plasmonic_quality_−ε1/ε2_at_633_nm": 1.1, "colour_CIELAB": {"L*": 89, "a*": 1, "b*": 2, "C*": 2}, "sunlight_absorbed_by_an_opaque_piece_percent": 24, "daylight_through_a_10_nm_film_percent": 24, "width_of_hyperbolic_range_eV": 0.0, "absorption_of_a_small_sphere_in_water_um2_per_um3": {"400 to 700 nm": 16, "700 to 1350 nm": 2.8}, "mean_interband_ε2_from_800_to_2500_nm": 52}, "structure": {"cell": {"a": 4.977, "c": 7.863}, "sites": [["Ba", "1a", 0, 0, 0], ["Ag", "1b", 0, 0, 0.5], ["In", "1c", 0.5, 0.5, 0], ["In", "4i", 0, 0.5, 0.3052]], "relaxed_in": "r²SCAN", "starting_structure": "a guess, made by putting other elements into a known structure and scaling its cell"}, "ground_state": {"method": "r²SCAN", "program": "dft", "energy_above_hull_meV_per_atom": 142, "magnetic_order": "none"}, "notes_on_the_results": {"notes": ["The free electrons' plasma energy is 5.47 eV (5.8 across c and 4.7 along c). The plasmon is given for light polarised across c, where the crystal conducts best. With the transitions between bands, the lowest plasmon lies at 10.96 eV, where that polarisation's ε₁ rises through zero and ε₂, with the free electrons' part, is 0.49.", "For light polarised across c, the ε₂ of the transitions between bands is already over 1 at 0.3 eV, the lowest energy that is looked at, so no onset is given. A clear window, in which it stays under 1 just above the plasmon, is looked for only where the plasmon lies under 5 eV.", "At 633 nm, depending on the polarisation, it reflects 78% across c and 75% along c, a contrast of 3 points.", "The absorption of a small sphere of it in water has no strong, clear peak between 0.5 and 5 eV, but rises to 131 μm² per μm³ by 5 eV. The sphere's plasmon needs ε₁ near −3.5 and a small ε₂."]}, "run_times": {"this_property": ["r²SCAN single point with independent-particle optics (7 atoms, 294 k-points, 147-point k-mesh for the optics, 108 bands, k·p interpolation between the k-points): 50 s on 4 vCPUs (AMD EPYC)."]}}